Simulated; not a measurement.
{"fragment": "SiH3Cl", "formula": "SiH3Cl", "face": "Rh(111)", "about": "Part of a network of reactions for the thermal atomic layer deposition of Rh on itself. The slab was cut from the crystal at rev-vdW-DF2's lattice (a = 3.811 Å), and is 6.6 Å thick, with its lowest 50% of atoms held. In rev-vdW-DF2's tests of this slab with Cl, CO and an adatom, a finer k-mesh than the energies' moved an energy of adsorption by up to 0.01 eV (0.6%), a wider cell (where the site was the same) by 0.04 eV (2.1%), and more held layers by 0.06 eV (3.0%), where the percentages are of those energies' mean size. The clean slab has no moment in rev-vdW-DF2, but r²SCAN+rVV10 has a magnetic state that is 3 meV an atom lower, which isn't used.", "method": "Plane-wave PAW DFT. rev-vdW-DF2 made the structures and vibrations, from starts that learned potentials proposed, and r²SCAN+rVV10, optB88-vdW and RPBE are single points on those structures. optB88-vdW is close kin to rev-vdW-DF2, so their agreement shows little, and RPBE has no dispersion, so it binds large fragments too weakly. A star marks what is adsorbed. Each fragment is alone in its cell on a clean face, where a film that grows is crowded and rough. Energies are electronic, with no zero-point energy unless they say so. The slab is Rh64, with its lowest 32 atoms held, in a cell of 1.01 nm² by 25 Å, with a dipole correction. Its k-mesh is 2×2 shifted for structures and 3×3 shifted for energies, which are extrapolated from a Gaussian smearing of 0.2 eV. Each energy had a search for lower electronic states. rev-vdW-DF2's also tested for a magnet, and the other methods have spin only where it found one. Free molecules and solids were relaxed in rev-vdW-DF2 too, in cells and meshes of their own, and each method has one cutoff for them and the slab. Atoms count as bonded within 1.22 times the sum of their covalent radii plus 0.1 Å, and hollows of different stacking aren't told apart. Wavenumbers are with the slab held still, so by the reduced mass the stretch of a bond to one of its atoms is too low, by up to about half where that atom is much the lighter.", "search": "The learned potential PET-MAD relaxed 40 starts, which were made by bringing the free molecule down onto the face, so a form that lies behind a barrier isn't among them. Another learned potential relaxed 96 more starts. DFT relaxed 4 of the proposed structures.", "known_errors": ["Against 9 binding energies of H, O and small molecules on Ru, Rh and Ir, derived from measurements, the mean absolute error was 0.33 eV (29% of the mean size) in rev-vdW-DF2, 0.49 (43%) in r²SCAN+rVV10, 0.33 (29%) in optB88-vdW and 0.29 (25%) in RPBE. In rev-vdW-DF2, all of them were too strong. RPBE's error is mostly that of NH₃ and two alkanes, which it binds too weakly or not at all. In rev-vdW-DF2, 7 differences between them of over 0.2 eV (0.61 on average) were 25% off, and 100% had the right sign. So rev-vdW-DF2 missed our pass mark (0.2 eV and 25%, with differences under 50% off and 85% right in sign). Trends between faces are barely tested. No measured case had a halogen, a precursor or a large ligand, or was on Mo or a compound.", "A random 75 early fragments were searched again, about three times as hard and from another seed. In rev-vdW-DF2 that found a state over 0.1 eV lower (3% of a mean formation energy) in 6 of them, by at most 0.8 eV. The larger ones among them had had about 50 to 65 starts on PET-MAD, where later ones have 112."], "first_starts_that_became_something_else_on_PET-MAD": {"SiHCl* + 2 H*": 29, "SiCl* + 3 H*": 11}, "outcome": "No minimum was found in which it stays whole. In rev-vdW-DF2 the lowest of its starts relaxed to SiCl* + 3 H*.", "run_times": ["a search for a fragment's poses with the learned potential PET-MAD (69 atoms): 186 s on 16 vCPUs (AMD EPYC).", "relaxations with a learned potential, and not DFT (69 atoms): 11 s on one shared H100.", "rev-vdW-DF2 relaxation of a slab, 5 runs (64 to 69 atoms): 27 to 240 s each on 16 vCPUs (AMD EPYC).", "rev-vdW-DF2 single point on a slab, with a search for lower electronic states, 2 runs (64 atoms): 18 to 247 s each on 16 vCPUs (AMD EPYC).", "r²SCAN+rVV10 single point on a slab, with a search for lower electronic states (64 atoms): 101 s on 16 vCPUs (AMD EPYC).", "optB88-vdW single point on a slab, with a search for lower electronic states (64 atoms): 40 s on 16 vCPUs (AMD EPYC).", "RPBE single point on a slab, with a search for lower electronic states (64 atoms): 29 s on 16 vCPUs (AMD EPYC)."]}